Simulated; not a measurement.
{"formula": "CoSb2", "space_group": "P2_1/c", "property": "Seebeck coefficient against doping and temperature", "of": {"carriers": "electrons"}, "method": {"name": "Boltzmann equation at a constant relaxation time, on HSE06's bands with spin–orbit coupling, as our own script fitted them to its levels and r²SCAN's", "program": "The DFT code and BoltzTraP2 26.3.1", "known_error": "In our tests on five undoped semimetals at 300 K, it had the wrong sign in two, and missed the measured coefficients by 8 to 79 μV/K, while it gave another, Fe₂VAl, a false gap of about 1 eV. In later tests with the DFT code on ScAs and WSi₂, whose bands overlap by over 1 eV, it had the right signs, and missed their small coefficients by up to 7 μV/K. Our only test on a doped crystal whose bands overlap by over 0.1 eV in r²SCAN was Cu₃SbSe₄, which is really a semiconductor, and there it missed measured coefficients by up to 370 μV/K."}, "notes": ["BoltzTraP2 interpolated the bands from 660 k-points that symmetry leaves distinct, and misses further points near the edges by about 6 meV.", "Each mass is that of one parabolic band with as many electrons and the same conductivity or Seebeck coefficient. Those are of the electrons alone, and count the undoped crystal's own among them.", "The values without an axis are for grains of all orientations side by side. In so low a symmetry the axes are the conductivity's principal ones, which are found anew at each doping and temperature.", "While one sign of carrier conducts, the coefficient depends on how the relaxation time changes with energy, and not on its length. The second set of values has scattering in proportion to the density of states, which in doped crystals missed measurements by more, nearly always falling short, and sometimes had the wrong sign. Among undoped semimetals it had the measured sign in CoSi, NbP, NbAs, TaAs and ScAs, but on r²SCAN's bands not in Fe₂VAl.", "Doping only moves the Fermi level in the static crystal's bands, which is crude at 10²¹ per cm³. Phonon drag and polarons are left out, and whether the crystal can be so doped or so heated isn't calculated.", "The remaining notes are on the crystal's structure and ground state.", "r²SCAN puts the magnetic metals Cr, Fe and Co too low in energy beside many of their compounds, so one that has been made can seem unstable, most of all where that element is among its competing phases."], "caution": "Some of these results are doubtful; see the notes after them.", "values": {"net_doping_per_cm3": [1e+18, 1e+19, 1e+20, 1e+21], "seebeck_coefficient_microvolt_per_K": {"300 K": [8, 7, -3, -46], "600 K": [6, 5, -7, -68], "900 K": [4, 3, -8, -73]}, "seebeck_coefficient_with_scattering_by_density_of_states_microvolt_per_K": {"300 K": [48, 49, 50, -38], "600 K": [51, 51, 49, -37], "900 K": [41, 41, 38, -33]}, "seebeck_coefficient_by_axis_microvolt_per_K": {"best conducting": {"300 K": [7, 6, -4, -57], "600 K": [9, 7, -11, -91], "900 K": [2, 0, -22, -108]}, "second": {"300 K": [-14, -16, -25, -23], "600 K": [-33, -33, -35, -21], "900 K": [-32, -32, -26, -10]}, "third": {"300 K": [35, 35, 30, -35], "600 K": [51, 51, 45, -37], "900 K": [62, 61, 55, -26]}}, "conductivity_over_relaxation_time_1e18_per_ohm_m_s": {"300 K": [36, 36, 36, 61], "600 K": [43, 43, 43, 65], "900 K": [53, 53, 53, 72]}, "conductivity_over_relaxation_time_by_axis_1e18_per_ohm_m_s": {"best conducting": {"300 K": [57, 57, 57, 120], "600 K": [66, 66, 65, 130], "900 K": [77, 77, 77, 140]}, "second": {"300 K": [28, 28, 30, 41], "600 K": [37, 37, 38, 46], "900 K": [48, 48, 49, 51]}, "third": {"300 K": [23, 23, 21, 22], "600 K": [28, 27, 26, 25], "900 K": [33, 33, 32, 29]}}, "undoped_seebeck_coefficient_microvolt_per_K": {"300 K": 8, "600 K": 6, "900 K": 4}, "undoped_seebeck_coefficient_with_scattering_by_density_of_states_microvolt_per_K": {"300 K": 48, "600 K": 51, "900 K": 41}, "undoped_seebeck_coefficient_by_axis_microvolt_per_K": {"best conducting": {"300 K": 7, "600 K": 9, "900 K": 2}, "second": {"300 K": -14, "600 K": -32, "900 K": -32}, "third": {"300 K": 35, "600 K": 52, "900 K": 62}}, "undoped_conductivity_over_relaxation_time_1e18_per_ohm_m_s": {"300 K": 36, "600 K": 43, "900 K": 53}, "undoped_conductivity_over_relaxation_time_by_axis_1e18_per_ohm_m_s": {"best conducting": {"300 K": 57, "600 K": 66, "900 K": 77}, "second": {"300 K": 28, "600 K": 37, "900 K": 48}, "third": {"300 K": 23, "600 K": 28, "900 K": 33}}, "undoped_carriers_of_each_sign_per_cm3": {"300 K": 1.9e+20, "600 K": 2.5e+20, "900 K": 3.3e+20}, "fermi_level_above_the_conduction_band_bottom_eV": {"300 K": [0.16, 0.16, 0.18, 0.3], "600 K": [0.14, 0.14, 0.16, 0.29], "900 K": [0.13, 0.13, 0.15, 0.28]}, "conductivity_mass_in_electron_masses": {"300 K": [0.42, 0.42, 0.43, 0.49], "600 K": [0.45, 0.45, 0.45, 0.49], "900 K": [0.47, 0.47, 0.47, 0.5]}, "seebeck_mass_in_electron_masses": {"300 K": [1.1, 1.1, 1.3, 1.9], "600 K": [1.4, 1.4, 1.5, 1.7], "900 K": [1.5, 1.5, 1.5, 1.6]}, "highest_power_factor_over_relaxation_time_1e10_W_per_m_K2_s": {"300 K": 13, "600 K": 30, "900 K": 39}, "doping_at_that_power_factor_per_cm3": {"300 K": 1e+21, "600 K": 1e+21, "900 K": 1e+21}, "seebeck_coefficient_at_that_power_factor_microvolt_per_K": {"300 K": -46, "600 K": -68, "900 K": -73}, "overlap_of_these_bands_eV": 0.34}, "structure": {"cell": {"a": 6.491, "b": 6.38, "c": 6.527, "beta": 116.97}, "sites": [["Co", "4e", 0.2307, 0, 0.2195], ["Sb", "4e", 0.1514, 0.6429, 0.3344], ["Sb", "4e", 0.3526, 0.1393, 0.6313]], "relaxed_in": "r²SCAN", "starting_structure": "a calculated one from the Materials Project"}, "ground_state": {"method": "r²SCAN", "program": "dft", "energy_above_hull_meV_per_atom": 36, "magnetic_order": "none"}, "notes_on_the_results": {"notes": ["The bands are r²SCAN's, corrected by a fit to HSE06's own levels at 63 k-points. Near the edges the fit misses a point that is left out of it by about 15 meV, on average.", "The bands have an overlap of 0.34 eV, against an overlap of 0.22 eV in r²SCAN with spin–orbit coupling. A narrow gap or an overlap can change much with the method, and these results with it. HSE06 was made self-consistent on a thin k-mesh, which can widen a narrow gap by about 0.05 eV.", "Within 0.3 eV of their bottom, the conduction bands have minima at the zone-boundary point k = (0.5, 0, 0) (one valley), at a point near k = (0.22, 0.38, 0.19) (4 valleys, 0.16 eV higher), at a point near k = (0.24, 0.5, 0.22) (2 valleys, 0.24 eV higher) and at a point near k = (0.01, 0.02, 0.31) (2 valleys, 0.25 eV higher). Here k is in the reciprocal axes of the conventional cell. Valleys with a barrier of under 15 meV between them count as one.", "If the real crystal has a gap, even HSE06 may leave it too narrow or closed, since the structure was relaxed without one, which can move the bonds that set it.", "The undoped crystal's own electrons and holes change the coefficient by 10 μV/K or more up to 10²¹ per cm³ at 300 K, up to 10²¹ at 600 K and up to 10²¹ at 900 K, and the second set's often at heavier doping and lower temperature too. Those values, of which some even have their sign reversed, hang on the overlap, and on giving electrons and holes the same relaxation time.", "The undoped values hang on the overlap, and the coefficient above all on the assumption that electrons and holes have the same relaxation time.", "The highest power factor is sought among the dopings of 10¹⁷ to 10²¹ per cm³ that give the coefficient the carriers' own sign, and leave the Fermi level within 0.5 eV of the overlap. At 300, 600 and 900 K it is still rising at one of those limits. At 300, 600 and 900 K its coefficient is under 100 μV/K in size, so the carriers' own conduction of heat would leave a poor thermoelectric."]}, "run_times": {"this_property": ["r²SCAN+SOC single point with band energies, 16 runs (12 atoms, 240 k-points): from 29 s (bands at 9 k-points) to 55 s (bands at 67 k-points) on 16 vCPUs (AMD EPYC), summing to 13 min.", "Gaussian-process model of a hybrid's correction to the bands, 5 runs: 1 to 2 s each on 4 vCPUs (AMD EPYC), summing to 7 s.", "HSE06+SOC single point with band energies, 8 runs (12 atoms, 20 k-points, light settings): from 75 s to 1.9 min (both of those: bands at 6 k-points) on 32 vCPUs (AMD EPYC), summing to 12 min.", "BoltzTraP2, band interpolation and Boltzmann transport (12 atoms, 10 bands, 660 irreducible k-points): 28 s on 4 vCPUs (AMD EPYC).", "BoltzTraP2, band interpolation and search for valleys (12 atoms, 10 bands, 660 irreducible k-points): 22 s on 4 vCPUs (AMD EPYC).", "Together these used 9.9 vCPU-hours."]}}